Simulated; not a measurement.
{"formula": "Ti3NiAl2O", "space_group": "Fd-3m", "property": "optical response and colour of a metal", "method": {"name": "r²SCAN", "program": "dft", "known_error": "In our tests on 21 metals, its reflectance near 633 nm missed the measured one by 4 percentage points in the median, but by 19 to 28 in copper, TiN and AuAl₂, and in an earlier test by 38 in VN."}, "notes": ["The spectrum is that of independent particles, without local fields or spin–orbit coupling. The free electrons' damping isn't calculated, but taken as 0.1 eV. The transitions between bands are smeared by 0.1 eV, and their lifetimes, which would smooth peaks and dips, are left out.", "A reflectance is a flat surface's at normal incidence, and the colour is that of its mirror reflection in daylight. They and ε are means over polarisations. The film is free-standing and has that mean ε, and the sunlight is AM1.5G. The sphere is far smaller than the wavelength, and a value for a range is a mean over photon energy. The dip is the lowest clear local minimum from 390 to 750 nm, and its place is only rough.", "The lowest plasmon is taken as the first energy at which ε₁ rises through zero with an ε₂ under 2, or under 5 if that zero is sharp. The strongest peak of energy loss can lie far higher. Over 8 eV ε₁ often grazes zero, so the plasmon can be many eV wide, and another zero could have counted. Its energy hasn't been tested against measurement."], "structure": {"origin_choice": 2, "cell": {"a": 11.32}, "sites": [["Ti", "48f", 0.4395, 0.125, 0.125], ["Ni", "16c", 0, 0, 0], ["Al", "32e", 0.2076, 0.2076, 0.2076], ["O", "16d", 0.5, 0.5, 0.5]], "relaxed_in": "r²SCAN", "starting_structure": "a measured one from the Crystallography Open Database"}, "values": {"unscreened_plasma_energy_of_free_electrons_eV": 1.76, "lowest_plasmon_eV": 17.1, "interband_onset_eV": null, "reflectance_percent": {"450 nm": 44, "550 nm": 48, "633 nm": 53, "650 nm": 54}, "permittivity_at_633_nm": {"ε1": -0.6, "ε2": 18}, "dip_in_reflectance": {"wavelength_nm": 460, "reflectance_percent": 44}, "interband_ε2": {"0.5 eV": 61, "0.75 eV": 70, "1 eV": 28, "1.25 eV": 23, "1.5 eV": 25, "2 eV": 18, "3 eV": 15, "5 eV": 10}, "plasmonic_quality_−ε1/ε2_at_633_nm": 0.03, "colour_CIELAB": {"L*": 75, "a*": 3, "b*": 5, "C*": 6}, "sunlight_absorbed_by_an_opaque_piece_percent": 45, "daylight_through_a_10_nm_film_percent": 29, "absorption_of_a_small_sphere_in_water_um2_per_um3": {"400 to 700 nm": 16, "700 to 1350 nm": 5.4}, "mean_interband_ε2_from_800_to_2500_nm": 40}, "ground_state": {"method": "r²SCAN", "program": "dft", "energy_above_hull_meV_per_atom": 0, "magnetic_order": "none"}, "notes_on_the_results": {"notes": ["The mean ε₁ first rises through zero at 0.44 eV, but with an ε₂ of 73 that is too damped to count as a plasmon. The lowest zero that is sharp, or has little loss, is the plasmon at 17.10 eV.", "Up to 8 eV, the mean ε₂ of the transitions between bands has a local peak of 7.9 at 6.4 eV. It is already over 1 at 0.3 eV, the lowest energy that is looked at, so no onset is given. A clear window, in which it stays under 1 just above the plasmon, is looked for only where the plasmon lies under 5 eV.", "The absorption of a small sphere of it in water has no strong, clear peak between 0.5 and 5 eV, but rises to 50 μm² per μm³ by 5 eV. The sphere's plasmon needs ε₁ near −3.5 and a small ε₂."]}, "run_times": {"this_property": ["r²SCAN single point with independent-particle optics (28 atoms, 6×6×6 k-mesh, 194 empty bands): 21 min on 4 vCPUs (AMD EPYC)."]}}